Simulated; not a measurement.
{"formula": "ZrTi", "space_group": "Amm2", "property": "relaxed structure and formation energy", "method": {"name": "r²SCAN", "program": "dft", "known_error": "On alloys and other crystals with few anions or none in our tests, it missed measured formation enthalpies by 0.05 eV per atom and volumes by 1.5% on average. Its competing phases and elements may have used any of our builds. Put on one zero, their energies agreed within 0.13 meV per atom in nine of ten, but about one magnetic run in fifty ended in another state."}, "notes": ["A learned potential took the relaxation's first steps, and DFT finished it. No distortion of lower symmetry was looked for, except any that an order of spins or orbitals brings, so the crystal may be unstable against one.", "The hull is built from a list of measured and predicted phases of these elements, in the same method. Most of those were relaxed by a learned potential and then loosely by DFT, which in a few left the potential's cell as it was.", "In our tests the cohesive energies of 22 transition metals missed by 0.4 eV per atom on average, and a compound carries its elements' errors in proportion.", "The states at the Fermi level are averaged over about 0.1 eV.", "A label such as Zr1 counts that element's sites, in the structure's order.", "The formation energy is relative to ω-Zr (lower in r²SCAN than its usual form) and ω-Ti (lower in r²SCAN than its usual form)."], "structure": {"cell": {"a": 4.81, "b": 15.959, "c": 5.312}, "sites": [["Zr", "2a", 0, 0, 0], ["Zr", "4d", 0, 0.1936, 0.0351], ["Zr", "4e", 0.5, 0.1883, 0.6546], ["Ti", "2b", 0.5, 0, 0.6532], ["Ti", "4d", 0, 0.0911, 0.5006], ["Ti", "4e", 0.5, 0.0937, 0.1825]], "relaxed_in": "r²SCAN", "before_relaxation": {"source": "a calculated one from the Open Quantum Materials Database", "space_group": "Amm2", "cell": {"a": 4.811, "b": 15.963, "c": 5.276}, "sites": [["Zr", "2a", 0, 0, 0], ["Zr", "4d", 0, 0.1934, 0.0365], ["Zr", "4e", 0.5, 0.1878, 0.6501], ["Ti", "2b", 0.5, 0, 0.6492], ["Ti", "4d", 0, 0.0905, 0.5008], ["Ti", "4e", 0.5, 0.0931, 0.1785]]}}, "values": {"formation_energy_eV_per_atom": 0.045, "energy_above_hull_meV_per_atom": 45, "cohesive_energy_eV_per_atom": 5.14, "band_gap_eV": 0.0, "states_at_fermi_level_per_eV_per_atom": 0.82, "unenhanced_sommerfeld_coefficient_mJ_per_K2_per_mol_of_atoms": 1.93, "density_g_per_cm3": 5.66, "volume_Å3_per_atom": 20.39, "magnetic_order": "none", "dimensions_of_bonding": 3, "is_polar": true, "nearest_neighbours_Å": {"Ti–Ti": 2.91, "Zr–Ti": 2.93}, "neighbours": {"Zr1": "10 Ti (4 at 2.99, 2 at 3.02 and 4 at 3.03 Å) and 2 Zr at 3.10 Å [anticuboctahedron]", "Zr2": "5 Ti at 2.97 to 3.44 Å and 7 Zr at 3.10 to 3.21 Å [anticuboctahedron]", "Zr3": "6 Ti at 2.93 to 3.48 Å and 6 Zr (2 at 3.12, 2 at 3.14 and 2 at 3.31 Å) [anticuboctahedron]", "Ti1": "8 Ti (2 at 2.91, 4 at 2.92 and 2 at 3.18 Å) and 4 Zr (2 at 3.00 and 2 at 3.03 Å) [anticuboctahedron]", "Ti2": "5 Ti (1 at 2.91, 2 at 2.92 and 2 at 2.94 Å) and 7 Zr at 2.97 to 3.44 Å [anticuboctahedron]", "Ti3": "5 Ti at 2.91 to 3.18 Å and 7 Zr at 2.93 to 3.48 Å [anticuboctahedron]"}, "lowest_mixture_of_other_formulas": [{"formula": "Ti", "share_of_atoms": 0.5}, {"formula": "Zr", "share_of_atoms": 0.5}], "energy_above_that_mixture_meV_per_atom": 45}, "notes_on_the_results": {"notes": ["Another structure of this formula, one from the Materials Project in space group P-6m2, lies 55 meV per atom above the crystal.", "The relaxed crystal is itself among the listed phases, one from OQMD.", "No lower state came from starting with parallel or opposed spins."]}, "run_times": {"relaxation_and_ground_state": ["The learned potential PET-MAD, first guess at the structure, which DFT may not use (10 atoms): 17 s on 4 vCPUs (Intel Xeon).", "r²SCAN single point, 9 runs (10 atoms): from 19 s (224 k-points, light settings) to 58 s (224 k-points, spin-polarised, light settings) on 4 vCPUs (AMD EPYC), summing to 5.1 min.", "r²SCAN single point, 4 runs (20 atoms, spin-polarised, light settings): from 28 s (144 k-points) to 52 s (120 k-points) on 16 vCPUs (AMD EPYC), summing to 2.5 min.", "r²SCAN relaxation (10 atoms, 200 k-points, 6 steps): 15 s on 16 vCPUs (AMD EPYC).", "r²SCAN single point with band energies (10 atoms, 224 k-points, bands at 186 k-points): 18 s on 16 vCPUs (AMD EPYC).", "Together these used 70 vCPU-minutes."]}}